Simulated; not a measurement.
{"formula": "Sr2Ta2O7", "space_group": "Fd-3m", "property": "orbital make-up of the electronic states", "method": {"name": "r²SCAN, with Löwdin's projections of the states", "program": "our DFT code", "known_error": "In our tests on 61 crystals, our DFT code and VASP agreed within 0.05 eV on a centre and 1 point on a share nine times in ten, but another choice of orbitals often changes a share by 10 to 60% of itself, and typically moves a centre by 0.1 eV, or by 0.3 for an early metal's d and 0.7 for a metal's p."}, "notes": ["Our DFT code projects the states on free atoms' orbitals, made orthogonal by Löwdin's method, and our own script averages over energy, so counts and shares are approximate.", "A shell's centre is the mean energy of the middle 80% of its filled states, over all its element's atoms, and its marks are the means around their 10% and 90% points. Its count includes its share of the bonds, so a formally empty shell has one too.", "What a shell has below the lowest energy that is counted, as in the 2s bands of N, O and F, is left out, so its count can be short.", "Energies are from the valence-band top, and states are counted down to −12 eV. A shell may have gaps between its marks, so its centre is a mean and needn't be a level. Weight in a distant band can pull a mark far out, and the centre too.", "The shares of the highest filled and the lowest empty state are means over any states that are degenerate with them. Those within 0.3 eV can differ, since a flatter band nearby can outweigh that state.", "The rest of the states lies in shells that aren't named, such as most elements' outer s, or in no orbital, as between the atoms. Most metals' empty p shells aren't projected on, so their neighbours' counts and shares take in part of that weight.", "The empty d shell of Sr is projected on for the shares, and not for the counts.", "The d shell of Sr is wide enough to take in part of the neighbours' states, so its weight in the filled states can be too high.", "These states are calculated without spin–orbit coupling, which would split Ta 5d.", "The remaining notes are on the crystal's structure and ground state.", "The gap in r²SCAN is typically 20 to 30% too narrow, by our tests."], "caution": "The crystal's structure or ground state is in some doubt; see the notes after the results.", "values": {"filled_shells": {"Ta 5d": {"electrons_per_atom": 2.3, "centre_eV": -5.5, "lower_mark_eV": -6.9, "upper_mark_eV": -3.6}, "O 2p": {"electrons_per_atom": 5.0, "centre_eV": -3.76, "lower_mark_eV": -6.3, "upper_mark_eV": -1.2}}, "shares_within_0.3_eV_of_the_valence_band_top_percent": {"O 2p": 87, "Sr 4d": 7, "the rest": 6}, "shares_within_0.3_eV_of_the_conduction_band_bottom_percent": {"Ta 5d": 83, "O 2p": 14, "Sr 4d": 1, "the rest": 3}, "shares_of_the_highest_filled_state_percent": {"O 2p": 94, "the rest": 6}, "shares_of_the_lowest_empty_state_percent": {"Ta 5d": 88, "O 2p": 9, "the rest": 3}}, "structure": {"origin_choice": 2, "cell": {"a": 10.64}, "sites": [["Sr", "16c", 0, 0, 0], ["Ta", "16d", 0.5, 0.5, 0.5], ["O", "8a", 0.125, 0.125, 0.125], ["O", "48f", 0.4378, 0.125, 0.125]], "relaxed_in": "r²SCAN", "starting_structure": "a guess, made by putting other elements into another crystal's structure, and relaxing or resizing it with learned potentials"}, "ground_state": {"method": "r²SCAN", "program": "our DFT code", "energy_above_hull_meV_per_atom": 56, "magnetic_order": "none"}, "notes_on_the_results": {"notes": ["The remaining notes are on the crystal's structure and ground state.", "The crystal lies 56 meV per atom above another structure of this formula, one from the Materials Project in space group Cmc2_1."]}, "run_times": {"this_property": ["Our DFT code, r²SCAN single point with density of states, 2 runs (22 atoms, 4×4×4 k-mesh, 9×9×9 k-mesh for the density of states): 11 to 12 s each on 16 vCPUs (AMD EPYC).", "Of these, the runs added for the analysis of the shells (methods run: r²SCAN) used 3.2 vCPU-minutes.", "Of these, the runs added for the analysis of the band edges (methods run: r²SCAN) used 2.9 vCPU-minutes.", "A calculation may also rest on runs that weren't added for it."]}}